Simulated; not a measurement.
{"series": "Permittivity and gap: perovskite SrHfO₃ with 1 Al for Hf and 1 M for Hf in 8 formula units, in the lowest arrangement found, stress-free", "what_changes": "M", "about": "These values are gathered from the members' own records, and the series may have further members that aren't given here. A pair of members is compared in the methods that have both. The methods disagree on it if two put it in opposite orders, each by more than any stated margin, and it's otherwise too close to tell if one is within that margin. Signs are counted likewise. A percentage is null where the mean size is within the margin. Agreement between methods doesn't show that they're right.", "quantities": [{"quantity": "1000 over the mean static permittivity", "methods_and_checks": ["DFT in VASP at 0 K, in small ordered cells, from structures that the learned potential PET-MAD proposed. Each functional has its own relaxations. A ferroelectric cell's permittivity is that of one frozen domain. So a dopant or strain that makes it more polar can lower it here, and yet raise it at room temperature, by bringing the Curie point nearer. No such permittivity has a check against measurements. Of the checks against measurements that bear on such cells, r²SCAN+rVV10 passed 2 and missed 1, as the members' records say. It missed the check of changes with doping and alloying. A doped cell is one arrangement in one shape of cell, either of which can decide the sign of a change."], "members": [{"member": "Nb", "note": "As the cell repeats, its added Nb and Al atoms form endless rows of sites under 4 Å apart.", "r²SCAN+rVV10": 28.0, "PBEsol": 24.0, "LDA": 25.7}, {"member": "Ta", "note": "As the cell repeats, its added Ta and Al atoms form endless rows of sites under 4 Å apart.", "r²SCAN+rVV10": 30.2, "PBEsol": 25.9, "LDA": 27.3}], "agreement": {"margin": 0.4, "all methods": {"on_each_member's_sign": {"agree": 2, "disagree": 0}, "on_each_pair's_order": {"agree": 1, "disagree": 0}}, "PBEsol against r²SCAN+rVV10": {"on_each_member's_sign": {"agree": 2, "disagree": 0}, "on_each_pair's_order": {"agree": 1, "disagree": 0}, "mean_difference": -4.15, "mean_absolute_difference_as_percent_of_the_mean_size": 14.3, "mean_absolute_difference_in_changes_between_members_as_percent_of_their_mean_size": 13.6}, "LDA against r²SCAN+rVV10": {"on_each_member's_sign": {"agree": 2, "disagree": 0}, "on_each_pair's_order": {"agree": 1, "disagree": 0}, "mean_difference": -2.6, "mean_absolute_difference_as_percent_of_the_mean_size": 8.9, "mean_absolute_difference_in_changes_between_members_as_percent_of_their_mean_size": 27.3}}}, {"quantity": "the permittivity between fields of ±1 MV/cm along the most polarisable axis", "methods_and_checks": ["DFT in VASP at 0 K, in small ordered cells, from structures that the learned potential PET-MAD proposed. Each functional has its own relaxations. For such cells it has no check against measurements. A doped cell is one arrangement in one shape of cell, either of which can decide the sign of a change."], "members": [{"member": "Nb", "note": "As the cell repeats, its added Nb and Al atoms form endless rows of sites under 4 Å apart.", "r²SCAN+rVV10": 37.9, "PBEsol": 42.8, "LDA": 39.2}, {"member": "Ta", "note": "As the cell repeats, its added Ta and Al atoms form endless rows of sites under 4 Å apart.", "r²SCAN+rVV10": 35.7, "PBEsol": 40.7, "LDA": 37.9}], "agreement": {"margin": 1.1, "all methods": {"on_each_member's_sign": {"agree": 2, "disagree": 0}, "on_each_pair's_order": {"agree": 1, "disagree": 0}}, "PBEsol against r²SCAN+rVV10": {"on_each_member's_sign": {"agree": 2, "disagree": 0}, "on_each_pair's_order": {"agree": 1, "disagree": 0}, "mean_difference": 4.95, "mean_absolute_difference_as_percent_of_the_mean_size": 13.5, "mean_absolute_difference_in_changes_between_members_as_percent_of_their_mean_size": 4.5}, "LDA against r²SCAN+rVV10": {"on_each_member's_sign": {"agree": 2, "disagree": 0}, "on_each_pair's_order": {"agree": 1, "disagree": 0}, "mean_difference": 1.75, "mean_absolute_difference_as_percent_of_the_mean_size": 4.8, "mean_absolute_difference_in_changes_between_members_as_percent_of_their_mean_size": 40.9}}}, {"quantity": "the gap, in eV", "methods_and_checks": ["DFT in VASP at 0 K, in small ordered cells, from structures that the learned potential PET-MAD proposed. Each functional has its own relaxations, but for the hybrids and any G₀W₀, which are on the r²SCAN+rVV10 structures. Of the checks against measurements that bear on such cells, HSE06 passed 1 and missed none, as the members' records say. A doped cell is one arrangement in one shape of cell, either of which can decide the sign of a change."], "members": [{"member": "Nb", "note": "As the cell repeats, its added Nb and Al atoms form endless rows of sites under 4 Å apart.", "r²SCAN+rVV10": 3.38, "PBEsol": 2.99, "LDA": 3.02, "HSE06": 4.44, "dielectric-dependent hybrid": 4.94}, {"member": "Ta", "note": "As the cell repeats, its added Ta and Al atoms form endless rows of sites under 4 Å apart.", "r²SCAN+rVV10": 3.91, "PBEsol": 3.43, "LDA": 3.44, "HSE06": 4.97, "dielectric-dependent hybrid": 5.49}], "agreement": {"margin": 0.02, "all methods": {"on_each_member's_sign": {"agree": 2, "disagree": 0}, "on_each_pair's_order": {"agree": 1, "disagree": 0}}, "PBEsol against r²SCAN+rVV10": {"on_each_member's_sign": {"agree": 2, "disagree": 0}, "on_each_pair's_order": {"agree": 1, "disagree": 0}, "mean_difference": -0.435, "mean_absolute_difference_as_percent_of_the_mean_size": 11.9, "mean_absolute_difference_in_changes_between_members_as_percent_of_their_mean_size": 17.0}, "LDA against r²SCAN+rVV10": {"on_each_member's_sign": {"agree": 2, "disagree": 0}, "on_each_pair's_order": {"agree": 1, "disagree": 0}, "mean_difference": -0.415, "mean_absolute_difference_as_percent_of_the_mean_size": 11.4, "mean_absolute_difference_in_changes_between_members_as_percent_of_their_mean_size": 20.8}, "HSE06 against r²SCAN+rVV10": {"on_each_member's_sign": {"agree": 2, "disagree": 0}, "on_each_pair's_order": {"agree": 1, "disagree": 0}, "mean_difference": 1.06, "mean_absolute_difference_as_percent_of_the_mean_size": 29.1, "mean_absolute_difference_in_changes_between_members_as_percent_of_their_mean_size": 0.0}, "dielectric-dependent hybrid against r²SCAN+rVV10": {"on_each_member's_sign": {"agree": 2, "disagree": 0}, "on_each_pair's_order": {"agree": 1, "disagree": 0}, "mean_difference": 1.57, "mean_absolute_difference_as_percent_of_the_mean_size": 43.1, "mean_absolute_difference_in_changes_between_members_as_percent_of_their_mean_size": 3.8}}}]}